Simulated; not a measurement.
{"formula": "Ag2PtF6", "space_group": "R-3", "property": "Seebeck coefficient against doping and temperature", "of": {"carriers": "holes"}, "method": {"name": "Boltzmann equation at a constant relaxation time, on r²SCAN's bands with spin–orbit coupling and without rVV10", "program": "The DFT code and BoltzTraP2 26.3.1", "known_error": "In our only tests with gaps over 1 eV in r²SCAN, on three oxides and TiCoSb, whose gaps reach 2.2 eV, it fell short of all 14 measured coefficients, typically by a third."}, "notes": ["BoltzTraP2 interpolated the bands from 89 k-points that symmetry leaves distinct, and misses further points near the edges by about 2 meV.", "Each mass is that of one parabolic band with as many holes and the same conductivity or Seebeck coefficient.", "The values without an axis are for grains of all orientations side by side.", "While one sign of carrier conducts, the coefficient depends on how the relaxation time changes with energy, and not on its length. The second set of values has scattering in proportion to the density of states, which in doped crystals missed measurements by more, nearly always falling short, and sometimes had the wrong sign.", "Doping only moves the Fermi level in the static crystal's bands, which is crude at 10²¹ per cm³. Phonon drag and polarons are left out, and whether the crystal can be so doped or so heated isn't calculated.", "The remaining notes are on the crystal's structure and ground state.", "r²SCAN+rVV10 puts Cu's and Ag's filled d levels too high, so such a compound's gap is typically 1 to 2 eV too narrow, and can close."], "caution": "Some of these results are doubtful; see the notes after them.", "structure": {"cell": {"a": 6.052, "c": 11.534}, "sites": [["Ag", "6c", 0, 0, 0.2899], ["Pt", "3a", 0, 0, 0], ["F", "18f", 0.0412, 0.2926, 0.0879]], "relaxed_in": "r²SCAN+rVV10", "starting_structure": "a calculated one, made by putting other elements into a structure from the Materials Project or the Crystallography Open Database and relaxing it with the learned potential PET-OMat"}, "values": {"net_doping_per_cm3": [1e+18, 1e+19, 1e+20, 1e+21], "seebeck_coefficient_microvolt_per_K": {"300 K": [843, 645, 447, 248], "600 K": [906, 707, 509, 311], "900 K": [938, 740, 541, 343]}, "seebeck_coefficient_with_scattering_by_density_of_states_microvolt_per_K": {"300 K": [814, 616, 418, 223], "600 K": [899, 701, 503, 306], "900 K": [938, 740, 542, 344]}, "seebeck_coefficient_by_axis_microvolt_per_K": {"a": {"300 K": [840, 642, 443, 244], "600 K": [899, 701, 502, 304], "900 K": [931, 732, 534, 335]}, "c": {"300 K": [854, 655, 457, 259], "600 K": [922, 724, 526, 328], "900 K": [955, 757, 558, 360]}}, "conductivity_over_relaxation_time_1e18_per_ohm_m_s": {"300 K": [0.0014, 0.014, 0.14, 1.4], "600 K": [0.0008, 0.008, 0.08, 0.78], "900 K": [0.00059, 0.0059, 0.059, 0.58]}, "conductivity_over_relaxation_time_by_axis_1e18_per_ohm_m_s": {"a": {"300 K": [0.0016, 0.016, 0.16, 1.5], "600 K": [0.00088, 0.0088, 0.088, 0.85], "900 K": [0.00062, 0.0062, 0.062, 0.61]}, "c": {"300 K": [0.001, 0.011, 0.1, 0.99], "600 K": [0.00065, 0.0065, 0.065, 0.64], "900 K": [0.00052, 0.0052, 0.052, 0.51]}}, "fermi_level_below_the_valence_band_top_eV": {"300 K": [-0.21, -0.15, -0.09, -0.03], "600 K": [-0.47, -0.35, -0.23, -0.11], "900 K": [-0.74, -0.56, -0.39, -0.21]}, "conductivity_mass_in_electron_masses": {"300 K": [19, 19, 20, 21], "600 K": [35, 35, 35, 36], "900 K": [48, 48, 48, 49]}, "seebeck_mass_in_electron_masses": {"300 K": [15, 15, 15, 14], "600 K": [12, 12, 12, 12], "900 K": [10, 10, 10, 10]}, "highest_power_factor_over_relaxation_time_1e10_W_per_m_K2_s": {"300 K": 8.3, "600 K": 7.5, "900 K": 6.8}, "doping_at_that_power_factor_per_cm3": {"300 K": 1e+21, "600 K": 1e+21, "900 K": 1e+21}, "seebeck_coefficient_at_that_power_factor_microvolt_per_K": {"300 K": 248, "600 K": 311, "900 K": 343}, "gap_of_these_bands_eV": 2.57}, "ground_state": {"method": "r²SCAN+rVV10", "program": "dft", "energy_above_hull_meV_per_atom": 0, "magnetic_order": "none"}, "notes_on_the_results": {"notes": ["The holes are so heavy that they may hop rather than move in bands, which the calculation assumes.", "The bands have a gap of 2.57 eV, against a gap of 2.58 eV without spin–orbit coupling.", "Within 0.3 eV of their top, the valence bands have maxima at a point near k = (0.03, 0.52, 0.14) (6 valleys), at a point near k = (0.71, −0.56, 0.49) (one valley, 0.08 eV lower), at a point near k = (0, 0, 0.97) (2 valleys, 0.10 eV lower), at the zone-boundary point k = (0, 0.5, 1) (3 valleys, 0.15 eV lower) and further off at other points. Here k is in the reciprocal axes of the conventional cell. Valleys with a barrier of under 15 meV between them count as one.", "The highest power factor is sought among the dopings of 10¹⁷ to 10²¹ per cm³ that give the coefficient the carriers' own sign, and leave the Fermi level within 0.5 eV of the gap. At 300, 600 and 900 K it is still rising at one of those limits.", "The remaining notes are on the crystal's structure and ground state.", "The crystal's relaxation moved far from the starting structure."]}, "run_times": {"this_property": ["r²SCAN single point, 2 runs (9 atoms): 6 s (80 k-points) and 10 s (7×7×7 k-mesh) on 4 vCPUs (AMD EPYC).", "r²SCAN single point with band energies, 2 runs (9 atoms, 80 k-points): 7 s (bands at 22 k-points) and 13 s (bands at 92 k-points) on 4 vCPUs (AMD EPYC).", "r²SCAN+SOC single point with band energies, 2 runs (9 atoms, 80 k-points): 13 s (bands at 60 k-points) and 17 s (bands at 69 k-points) on 16 vCPUs (Intel Xeon).", "BoltzTraP2, band interpolation and Boltzmann transport (9 atoms, 14 bands, 89 irreducible k-points): 10 s on 4 vCPUs (AMD EPYC).", "BoltzTraP2, band interpolation and search for valleys (9 atoms, 14 bands, 89 irreducible k-points): 4 s on 4 vCPUs (AMD EPYC).", "Together these used 11 vCPU-minutes."]}}